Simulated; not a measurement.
{"material": "amorphous Co₈₂Zr₁₈", "nominal_atomic_percent": {"Co": 82.0, "Zr": 18.0}, "how_its_cells_were_made": "The learned potential PET-OMat-S 1.0 cooled 4 melts of about 100 atoms (starting temperature 1800 to 1900 K) at 14 to 15 K/ps, with its pressure corrected to DFT's, to 45% of their starting temperature, and then to 300 K in a few ps. VASP, in r²SCAN at one k-point, with collinear spin from a ferromagnetic start, then relaxed each glass's atoms and volume at 0 K. So fast a quench leaves more disorder than a real glass has, and the composition may really crystallise or unmix.", "cell": "Number 4 of 4. One cell's values scatter about the glass's.", "atoms_in_the_cell": {"Co": 82, "Zr": 18}, "structure": {"method": "A learned potential's quench, relaxed in r²SCAN by VASP.", "cubic_cell_side_angstrom": 10.864, "positions_angstrom": {"Co": [[1.44, 2.4, 2.56], [10.28, 2.49, 7.07], [0.27, 0.3, 3.27], [5.52, 8.36, 2.54], [7.54, 0.82, 0.82], [7.61, 5.3, 1.8], [1.64, 9.17, 2.85], [4.2, 3.03, 10.4], [10.16, 6.64, 4.71], [3.22, 5.24, 9.69], [3.62, 9.94, 10.11], [7.17, 10.57, 9.53], [10.74, 8.49, 9.54], [3.54, 1.91, 7.38], [6.21, 10.12, 6.98], [3.67, 9.68, 1.53], [7.1, 7.36, 1.11], [4.24, 8.36, 6.4], [9.83, 10.58, 10.6], [5.17, 0.75, 0.04], [0.68, 5.09, 6.34], [7.83, 3.8, 3.68], [9.16, 6.76, 8.92], [4.31, 3.3, 5.75], [7.89, 3.37, 7.64], [1.32, 10.25, 9.29], [6.49, 7.73, 6.76], [3.19, 10.16, 7.59], [2.73, 0.42, 3.28], [6.74, 4.19, 5.81], [6.12, 2.28, 4.37], [8.45, 8.68, 5.22], [1.73, 8.34, 0.44], [8.03, 0.89, 7.55], [3.76, 9.16, 3.97], [1.71, 5.99, 0.33], [3.88, 2.52, 3.56], [6.14, 1.91, 6.75], [3.09, 7.36, 2.36], [5.39, 5.06, 10.84], [3.54, 1.75, 1.39], [5.05, 5.81, 6.13], [0.9, 4.77, 3.98], [8.53, 8.71, 10.76], [5.3, 4.51, 3.9], [10.13, 2.75, 3.64], [9.07, 7.42, 2.59], [9.05, 3.42, 1.37], [0.73, 5.9, 8.96], [10.17, 0.14, 8.29], [10.85, 7.21, 7.17], [3.0, 4.95, 4.88], [7.1, 5.71, 7.74], [10.73, 4.07, 10.28], [1.7, 10.25, 5.2], [6.04, 9.05, 4.76], [0.4, 4.25, 1.68], [6.14, 9.48, 0.47], [5.09, 0.62, 8.55], [6.85, 7.53, 9.54], [1.39, 0.85, 7.36], [4.45, 6.87, 4.21], [5.39, 6.01, 2.19], [1.9, 3.13, 0.17], [0.63, 9.39, 7.07], [9.6, 5.14, 3.06], [8.77, 6.45, 6.51], [2.94, 1.24, 9.55], [7.18, 0.21, 5.09], [0.74, 6.84, 2.61], [2.9, 5.79, 7.11], [4.87, 6.63, 8.39], [8.29, 2.31, 5.51], [10.54, 8.86, 4.08], [9.88, 1.23, 1.58], [5.23, 8.98, 8.73], [0.61, 1.69, 9.64], [9.48, 4.33, 5.44], [10.56, 9.07, 1.45], [9.78, 4.65, 8.07], [8.1, 1.52, 3.13], [6.51, 2.22, 9.48]], "Zr": [[8.57, 9.01, 7.87], [9.9, 0.24, 5.51], [3.17, 4.66, 2.05], [2.42, 7.87, 8.59], [4.28, 0.4, 5.5], [8.3, 9.79, 2.66], [1.47, 0.23, 0.87], [7.23, 6.5, 4.28], [5.11, 3.98, 8.16], [7.73, 4.83, 10.06], [1.55, 2.4, 5.2], [5.51, 0.22, 2.7], [8.99, 2.07, 9.78], [4.39, 7.41, 0.12], [10.01, 6.43, 0.48], [1.9, 7.5, 5.1], [1.82, 3.55, 8.25], [6.17, 3.06, 1.55]]}}, "density": {"method": "The volume that VASP's r²SCAN gave after the learned potential's quench.", "known_error": "Against 31 measured amorphous metals it was 3% high on average, and its root-mean-square error in a change was 9%.", "g_per_cm3": 8.39}}